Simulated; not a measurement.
{"material": "amorphous SiO₂/largely crystalline HfO₂ with an oxide layer of 50% Ac and 50% Ge", "family": "dipole layers between amorphous silica and largely crystalline hafnia", "design": {"dopant": "Ge", "codopant": "Ac", "share": 50}, "added_cations_1e14_per_cm2": {"Ac": 3.63, "Ge": 3.63}, "method": "Learned potentials made this structure. NEP89 quenched the two films, and PET-MAD relaxed them, and then, with every mass set to 25 u, melted the middle of the stack at 5000 K, held it at 3200 K for 4.5 ps, cooled it to 1400 K in 9 ps and then to 100 K, and relaxed it. r²SCAN at 500 eV (PAW, Γ point, dipole correction) then relaxed it for up to 12 steps, towards 0.12 eV/Å. Atoms tagged 0 stayed where the potentials put them, and those tagged 2 moved as one body. The undoped stacks' and crystalline oxides' values were calculated beforehand in the DFT code, with the same PAW files. A threshold shift is the vacuum step of a blank, which is the same stack with a layer of HfO₂, less this stack's.", "check_against_measurements": "This method missed its check: for six elements, differences between mean shifts were 0.32 V off, where 0.25 was allowed and predicting no change gives 0.44. That supports a large change's direction, and not its size. The other quantities are unchecked. No measured shift was compared for Ac. No measured shift was compared for Ge.", "limits": "There is no silicon channel, gate metal or fixed charge, and the layer was put at the interface by hand. The potentials have no explicit long-range electrostatics. PET-MAD's energies favour large dipoles more than r²SCAN's do, so it probably exaggerates differences between layers. The slab's free faces can set its gap. The melt's height is fixed by an assumed volume for each oxide, which the added thickness mostly repeats.", "note": "This is one small glass. Its step scatters from glass to glass by 0.6 to 1.2 V, depending on the layer, so only the mean of many is a prediction. A state's shares are as the DFT code divides it among the atoms, and another division would give other shares.", "zero_of_the_shifts": "The blank only adds HfO₂ to HfO₂, which should shift nothing, yet its vacuum step lies 0.26 ± 0.05 V from that of the stack with no layer, for an unknown cause. So the zero of these shifts is unsure by about that much, and those from the blank were mostly more negative than the measured ones.", "threshold_shift_of_all_cells_V": {"mean": -0.442, "standard_error": 0.082, "cells": 124, "mean_from_the_stack_with_no_layer": -0.177}, "r2SCAN": {"vacuum_step_hafnia_less_silica_eV": 0.528, "slab_gap_eV": 3.372, "highest_filled_state_shares": {"O": 0.96, "Si": 0.0, "Hf": 0.04, "Ge": 0.0, "Ac": 0.0}, "lowest_empty_state_shares": {"O": 0.66, "Si": 0.17, "Hf": 0.03, "Ge": 0.05, "Ac": 0.1}, "threshold_shift_V": -2.385, "largest_force_left_eV_per_angstrom": 0.2, "dopants": {"Ac": {"effective_coordination_number": 4.88, "oxygen_bond_angstrom": 2.511, "share_of_its_oxygens_on_Si": 0.5, "share_of_its_oxygens_on_Hf": 0.5}, "Ge": {"effective_coordination_number": 3.96, "oxygen_bond_angstrom": 1.746, "share_of_its_oxygens_on_Si": 0.27, "share_of_its_oxygens_on_Hf": 0.47}}, "Si_O_Si_bridges": 39, "oxygens_on_one_Si": 18, "O_O_bonds": 0}, "structure_from_the_learned_potentials": {"cell_angstrom": [10.5, 10.5, 30.0], "elements": "O O Si O Si O O O O O Si Si O O O O O O O Si O O Si O O O O O Si O O O O Si O Si O Si O O Si O O O Si O O O Si O Si Si Si Si Si O O O O O O O O O Si Si Si Si O Si O Si Hf O O O Hf Hf O O O O O O Hf Hf O O O O O O O O O O O O O O O Hf Hf O O Hf Hf O O Hf Hf O O O Hf O O Hf Hf Hf O Hf O O O O O Hf O O Hf Hf O Hf O O O O Hf Hf O O Hf Hf O O O O O O Ge Ac Ge Ac O O O O O O Ac O Ge Ge O Ac", "tags": "0001001101111000001110110011010100000101011001001011111111001111100000001122122121212221211112212222221121111222212211221121211222112111121211121111111111111111111111", "positions_angstrom": [[3.497, 2.172, 6.57], [4.709, 10.22, 8.897], [0.591, 2.062, 8.932], [7.774, 2.349, 10.366], [2.102, 1.363, 6.58], [1.678, 7.81, 5.473], [0.644, 2.093, 10.54], [0.468, 5.765, 15.956], [9.574, 1.588, 8.589], [8.849, 10.398, 10.364], [7.891, 5.465, 9.555], [9.889, 7.479, 13.089], [5.698, 3.51, 11.172], [1.025, 2.388, 5.915], [9.637, 4.157, 6.663], [4.038, 8.484, 6.125], [7.383, 0.137, 8.54], [5.687, 0.768, 6.73], [4.696, 8.049, 11.256], [5.495, 5.104, 11.275], [9.534, 8.013, 11.582], [10.448, 8.305, 9.206], [4.657, 1.022, 9.886], [9.084, 4.72, 10.301], [1.365, 6.654, 7.853], [8.922, 6.267, 8.284], [6.866, 5.932, 10.834], [2.308, 7.532, 10.118], [2.509, 8.99, 6.231], [7.135, 4.546, 18.003], [2.26, 10.498, 5.705], [3.319, 1.306, 10.718], [4.19, 7.248, 8.501], [8.236, 1.189, 9.408], [9.948, 6.637, 5.938], [6.011, 10.142, 7.872], [7.526, 5.428, 6.244], [3.958, 7.192, 10.104], [5.747, 3.474, 6.645], [1.569, 6.636, 18.334], [4.978, 2.168, 7.185], [8.566, 7.534, 14.005], [0.035, 5.947, 12.969], [4.911, 2.234, 8.828], [9.001, 5.64, 6.792], [6.036, 7.466, 13.603], [5.216, 6.1, 6.605], [1.629, 1.094, 8.129], [0.494, 1.157, 11.926], [0.963, 3.523, 8.292], [4.692, 8.184, 12.948], [9.938, 9.238, 10.574], [0.189, 6.286, 17.501], [4.037, 4.421, 13.867], [7.224, 6.698, 14.394], [4.219, 5.618, 10.37], [4.1, 2.802, 13.429], [1.868, 1.286, 12.868], [6.573, 4.87, 8.698], [2.074, 9.091, 7.783], [7.029, 2.025, 13.059], [5.817, 0.911, 11.006], [9.901, 1.82, 12.867], [4.111, 5.948, 18.28], [6.627, 2.231, 11.548], [6.244, 4.941, 7.091], [4.938, 7.596, 7.133], [1.471, 7.997, 8.778], [6.199, 8.6, 7.405], [1.042, 6.544, 6.254], [1.518, 5.007, 5.97], [0.704, 3.779, 6.69], [9.958, 4.589, 20.43], [5.116, 8.359, 16.969], [6.391, 6.602, 22.712], [9.891, 4.078, 22.522], [6.459, 1.108, 19.771], [8.141, 5.486, 23.004], [8.137, 9.365, 24.458], [0.604, 8.235, 13.823], [6.391, 4.077, 22.52], [9.743, 2.752, 19.689], [2.89, 6.601, 22.714], [3.771, 8.379, 19.789], [4.64, 5.487, 23.004], [1.139, 0.239, 22.99], [8.144, 6.926, 24.524], [8.128, 0.565, 20.847], [9.89, 1.358, 22.704], [4.569, 5.455, 20.829], [1.126, 5.524, 20.843], [2.462, 7.766, 15.929], [6.122, 3.012, 19.994], [4.638, 9.366, 24.462], [4.641, 6.926, 24.527], [2.184, 3.788, 18.818], [6.388, 9.329, 22.509], [4.639, 4.112, 24.473], [9.891, 6.604, 22.702], [4.638, 1.67, 24.519], [9.891, 9.332, 22.507], [6.391, 8.076, 24.095], [6.519, 4.448, 16.038], [4.796, 0.05, 20.817], [2.89, 9.327, 22.508], [6.327, 4.936, 19.983], [10.043, 0.695, 20.073], [4.401, 1.213, 18.655], [9.654, 7.569, 17.389], [1.139, 5.486, 23.003], [9.891, 8.074, 24.089], [1.141, 4.113, 24.475], [1.14, 1.67, 24.521], [1.347, 1.249, 18.873], [2.89, 8.075, 24.095], [2.89, 1.353, 22.703], [3.28, 7.527, 13.398], [8.704, 3.141, 17.84], [9.89, 2.82, 24.102], [6.39, 2.819, 24.101], [4.447, 0.331, 15.859], [1.786, 6.65, 14.475], [8.139, 4.112, 24.477], [7.904, 9.415, 16.538], [2.889, 4.077, 22.519], [8.152, 5.282, 20.815], [6.5, 9.528, 19.125], [4.639, 0.237, 22.988], [1.136, 6.925, 24.524], [6.39, 1.354, 22.706], [6.844, 8.022, 17.636], [2.934, 10.412, 19.657], [8.14, 1.67, 24.523], [3.372, 7.765, 17.722], [1.236, 0.004, 20.876], [6.978, 6.622, 16.034], [2.468, 4.814, 14.034], [1.139, 9.365, 24.461], [2.851, 5.383, 19.68], [8.14, 0.24, 22.989], [0.048, 2.868, 16.855], [4.893, 5.275, 12.765], [5.61, 8.546, 20.57], [2.89, 2.819, 24.098], [4.741, 4.753, 15.26], [9.691, 9.89, 18.717], [7.723, 1.528, 18.241], [8.175, 3.225, 15.879], [2.592, 9.639, 17.888], [2.681, 2.174, 16.504], [9.613, 9.352, 17.071], [6.485, 0.403, 14.735], [3.035, 2.38, 12.089], [0.814, 5.2, 10.589], [9.887, 5.136, 18.406], [2.31, 3.825, 11.536], [0.59, 10.1, 11.375], [0.144, 10.155, 15.99], [4.792, 9.71, 13.442], [5.711, 2.542, 16.353], [9.871, 3.726, 14.356], [6.497, 7.048, 19.444], [1.509, 2.567, 17.777], [4.336, 1.672, 16.971], [7.499, 5.099, 14.198], [2.284, 10.079, 15.068]]}, "structure_after_r2SCAN": {"cell_angstrom": [10.5, 10.5, 30.0], "elements": "O O Si O Si O O O O O Si Si O O O O O O O Si O O Si O O O O O Si O O O O Si O Si O Si O O Si O O O Si O O O Si O Si Si Si Si Si O O O O O O O O O Si Si Si Si O Si O Si Hf O O O Hf Hf O O O O O O Hf Hf O O O O O O O O O O O O O O O Hf Hf O O Hf Hf O O Hf Hf O O O Hf O O Hf Hf Hf O Hf O O O O O Hf O O Hf Hf O Hf O O O O Hf Hf O O Hf Hf O O O O O O Ge Ac Ge Ac O O O O O O Ac O Ge Ge O Ac", "tags": "0001001101111000001110110011010100000101011001001011111111001111100000001122122121212221211112212222221121111222212211221121211222112111121211121111111111111111111111", "positions_angstrom": [[3.497, 2.172, 6.57], [4.709, 10.22, 8.897], [0.591, 2.062, 8.932], [7.783, 2.398, 10.301], [2.102, 1.363, 6.58], [1.678, 7.81, 5.473], [0.615, 2.092, 10.532], [0.348, 5.84, 15.767], [9.574, 1.588, 8.589], [8.835, 10.419, 10.365], [7.931, 5.47, 9.544], [9.665, 7.474, 13.007], [5.72, 3.605, 11.059], [1.025, 2.388, 5.915], [9.637, 4.157, 6.663], [4.038, 8.484, 6.125], [7.383, 0.137, 8.54], [5.687, 0.768, 6.73], [4.65, 8.198, 11.173], [5.515, 5.188, 11.194], [9.386, 8.04, 11.502], [10.448, 8.305, 9.206], [4.666, 1.01, 9.892], [9.122, 4.72, 10.285], [1.365, 6.654, 7.853], [8.922, 6.267, 8.284], [6.906, 6.005, 10.788], [2.289, 7.533, 10.113], [2.509, 8.99, 6.231], [6.778, 4.776, 17.816], [2.26, 10.498, 5.705], [3.321, 1.095, 10.731], [4.19, 7.248, 8.501], [8.236, 1.189, 9.408], [9.948, 6.637, 5.938], [6.011, 10.142, 7.872], [7.526, 5.428, 6.244], [3.94, 7.257, 10.092], [5.747, 3.474, 6.645], [1.301, 6.784, 18.127], [4.978, 2.168, 7.185], [8.339, 7.621, 13.894], [-0.246, 5.939, 12.894], [4.911, 2.234, 8.828], [9.001, 5.64, 6.792], [5.815, 7.735, 13.545], [5.216, 6.1, 6.605], [1.629, 1.094, 8.129], [0.418, 1.113, 11.865], [0.963, 3.523, 8.292], [4.465, 8.372, 12.848], [9.909, 9.233, 10.541], [-0.049, 6.437, 17.24], [3.828, 4.56, 13.593], [6.955, 6.88, 14.295], [4.241, 5.698, 10.315], [4.006, 2.92, 13.285], [1.762, 1.403, 12.793], [6.573, 4.87, 8.698], [2.074, 9.091, 7.783], [7.088, 2.306, 12.993], [5.836, 1.001, 11.02], [9.733, 1.633, 12.756], [3.82, 6.034, 18.044], [6.639, 2.354, 11.478], [6.244, 4.941, 7.091], [4.938, 7.596, 7.133], [1.471, 7.997, 8.778], [6.199, 8.6, 7.405], [1.042, 6.544, 6.254], [1.518, 5.007, 5.97], [0.704, 3.779, 6.69], [9.611, 4.808, 20.124], [4.827, 8.551, 16.752], [6.04, 6.914, 22.401], [9.54, 4.391, 22.211], [6.076, 1.343, 19.541], [7.79, 5.798, 22.693], [7.785, 9.678, 24.147], [0.408, 8.215, 13.714], [6.04, 4.389, 22.209], [9.36, 2.958, 19.422], [2.539, 6.913, 22.402], [3.44, 8.595, 19.537], [4.289, 5.799, 22.693], [0.788, 0.551, 22.679], [7.792, 7.239, 24.213], [7.757, 0.832, 20.562], [9.538, 1.67, 22.393], [4.208, 5.731, 20.574], [0.775, 5.745, 20.549], [2.292, 7.816, 15.707], [5.656, 3.239, 19.688], [4.287, 9.678, 24.15], [4.289, 7.238, 24.216], [1.712, 3.931, 18.538], [6.036, 9.642, 22.197], [4.287, 4.425, 24.162], [9.539, 6.916, 22.391], [4.287, 1.983, 24.207], [9.54, 9.645, 22.195], [6.04, 8.388, 23.783], [6.053, 4.677, 15.904], [4.426, 0.287, 20.535], [2.539, 9.639, 22.196], [5.963, 5.155, 19.771], [9.664, 0.882, 19.745], [3.879, 1.449, 18.427], [9.479, 7.739, 17.016], [0.788, 5.799, 22.692], [9.54, 8.386, 23.778], [0.79, 4.425, 24.164], [0.788, 1.982, 24.21], [0.856, 1.362, 18.451], [2.539, 8.388, 23.784], [2.538, 1.666, 22.391], [3.08, 7.621, 13.19], [8.289, 3.349, 17.599], [9.539, 3.132, 23.791], [6.039, 3.131, 23.789], [4.085, 0.548, 15.715], [1.596, 6.653, 14.312], [7.788, 4.424, 24.165], [7.598, 9.575, 16.285], [2.537, 4.389, 22.208], [7.818, 5.524, 20.522], [6.121, 9.778, 18.872], [4.287, 0.55, 22.677], [0.784, 7.238, 24.213], [6.038, 1.666, 22.395], [6.536, 8.257, 17.462], [2.547, 10.587, 19.356], [7.788, 1.983, 24.211], [3.108, 7.891, 17.515], [0.878, 0.306, 20.575], [6.682, 6.809, 15.917], [2.255, 4.946, 13.375], [0.788, 9.677, 24.149], [2.49, 5.478, 19.419], [7.789, 0.552, 22.678], [-0.438, 3.057, 16.548], [4.876, 5.375, 12.654], [5.254, 8.781, 20.33], [2.539, 3.132, 23.787], [4.248, 5.014, 15.069], [9.277, 9.972, 18.486], [7.342, 1.716, 18.002], [7.626, 3.37, 15.695], [2.225, 9.745, 17.608], [2.237, 2.418, 16.188], [9.323, 9.514, 16.808], [6.165, 0.593, 14.692], [3.009, 2.337, 11.947], [0.937, 5.188, 10.734], [9.557, 5.35, 18.119], [2.577, 3.689, 11.026], [0.6, 10.066, 11.306], [-0.222, 10.389, 15.718], [4.483, 9.906, 13.311], [5.217, 2.841, 16.257], [9.205, 3.67, 14.001], [6.157, 7.285, 19.237], [1.034, 2.745, 17.44], [3.848, 1.919, 16.751], [7.106, 5.278, 14.069], [1.988, 10.138, 14.887]]}, "run_times": ["melt and quench of 2 cells with the learned potential PET-MAD, 64 runs (166 atoms): 2,563 to 6,130 s each on 4 vCPUs (AMD EPYC, Intel Xeon).", "r²SCAN relaxation, 128 runs (166 atoms): 280 to 3,673 s each on 16 vCPUs (AMD EPYC, Intel Xeon).", "HSE06 single point, 4 runs (166 atoms): 729 to 1,142 s each on 16 vCPUs (AMD EPYC)."]}